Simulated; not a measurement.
{"formula": "PbFe3O(PO4)3", "space_group": "P2_1/m", "property": "refractive index and optical absorption", "method": {"name": "r²SCAN+U by independent particles, moved to HSE06's gap, without excitons, local fields, phonons or spin–orbit coupling", "program": "dft", "known_error": "We have no test on magnets, and in our tests on 54 other crystals with direct gaps over 1.2 eV, it missed the refractive index measured below the gap by 3% on average."}, "notes": ["In a magnet one shift for all transitions is crude, and those within an ion's own shell, which colour many such crystals, are missing. If p, d or f levels of Pb form a band edge, spin–orbit coupling mixes them, which can brighten a weak or forbidden transition, though not one that parity forbids, and can shrink the spread between polarisations.", "The onsets share the error of HSE06's gap. In our tests on 44 magnetic insulators of 3d metals, HSE06 missed the measured gap, mostly an edge of absorption, by 0.7 eV on average, and was usually too wide.", "Coordinates of k are in the reciprocal axes of the conventional cell.", "The remaining notes are on the crystal's structure and ground state.", "In our tests on oxides, the gap in r²SCAN with a U missed measured ones by 0.5 eV on average, and was about as often too wide as too narrow.", "r²SCAN+U can choose the wrong magnetic order, or give one to a crystal that really has none."], "caution": "The crystal's structure or ground state is in some doubt; see the notes after the results.", "values": {"refractive_index_at_long_wavelengths": 1.9, "electronic_permittivity": 3.6, "refractive_index_at_589_nm": 1.96, "refractive_index_at_589_nm_by_polarisation": {"at 10° from c": 1.94, "nearly perpendicular to the bc plane": 1.96, "along b": 1.98}, "birefringence_at_long_wavelengths": 0.028, "birefringence_at_589_nm": 0.038, "abbe_number": 17, "onset_of_direct_absorption_at_1_per_μm_eV": 3.48, "onset_above_band_gap_eV": 0.33, "onset_of_direct_absorption_at_10_per_μm_eV": 3.72, "direct_absorption_at_589_nm_per_μm": 0, "efficiency_of_an_ideal_solar_cell_0.5_μm_thick_by_direct_absorption_percent": 1.4}, "structure": {"cell": {"a": 7.615, "b": 6.385, "c": 10.411, "beta": 99.86}, "sites": [["Pb", "2e", 0.3359, 0.25, 0.7991], ["Fe", "2a", 0, 0, 0], ["Fe", "2e", 0.3466, 0.25, 0.1959], ["Fe", "2e", 0.7879, 0.25, 0.4414], ["P", "2e", 0.2161, 0.25, 0.4785], ["P", "2e", 0.6862, 0.25, 0.1152], ["P", "2e", 0.7458, 0.25, 0.7633], ["O", "2e", 0.0223, 0.25, 0.406], ["O", "2e", 0.122, 0.25, 0.0903], ["O", "2e", 0.3439, 0.25, 0.382], ["O", "2e", 0.4933, 0.25, 0.0416], ["O", "2e", 0.6535, 0.25, 0.2583], ["O", "2e", 0.7963, 0.25, 0.6286], ["O", "2e", 0.9205, 0.25, 0.8673], ["O", "4f", 0.2103, 0.5538, 0.9124], ["O", "4f", 0.2505, 0.0579, 0.5702], ["O", "4f", 0.3685, 0.5614, 0.2109]], "relaxed_in": "r²SCAN+U (U = 2.5 eV on Fe)", "starting_structure": "a calculated one from the Materials Project"}, "ground_state": {"method": "r²SCAN+U", "program": "dft", "energy_above_hull_meV_per_atom": 0, "magnetic_order": "ferrimagnetic", "kind_of_order_is_decided_in_this_method": false}, "notes_on_the_results": {"notes": ["Every transition is moved up by 0.91 eV, which makes the least direct gap 3.30 eV, as in HSE06. The band gap in HSE06 is 3.15 eV, and without a phonon or the flip of a spin nothing is absorbed between the two.", "The transition across r²SCAN+U's least direct gap, at the zone-boundary point k = (0, 0, 0.5), is forbidden or nearly so: its Kane energy 2|p|²/m is under 0.01 eV. The first transition at that point whose mean Kane energy is 1 eV or more lies 1.49 eV higher.", "Some polarisation reaches 1 per μm at 3.38 eV, and at 3.59 eV all of them do, a spread of 0.21 eV. The first polarisation lies nearly perpendicular to the bc plane and the last along b, 90° apart.", "Up to 10 eV, the mean ε₂, smoothed by 0.1 eV, has peaks of 2.2 at 4.1 eV, 2.8 at 4.8 eV, 1.7 at 6.0 eV and 2.7 at 8.0 eV.", "Sunlight (AM1.5G) offers 1.2 mA/cm² above the band gap of 3.15 eV, of which a film 500 nm thick on a mirror, with no reflection at its front, absorbs 0.5 by direct transitions. With only the radiative loss of a perfect absorber with that gap, a film's efficiency would be 1.4%.", "The remaining notes are on the crystal's structure and ground state.", "The magnetic order is undecided, since the lowest states are too close to rank with confidence."]}, "run_times": {"this_property": ["HSE06 single point with band energies (40 atoms, 18 k-points, bands at 8 k-points, spin-polarised): 53 s on 32 vCPUs (AMD EPYC).", "r²SCAN+U single point with independent-particle optics (40 atoms, 72 k-points, 36-point k-mesh for the optics, 301 bands, k·p interpolation between the k-points, spin-polarised): 2.1 min on 16 vCPUs (AMD EPYC).", "r²SCAN+U single point with independent-particle optics (40 atoms, 72 k-points, 1 k-point for the optics, 85 empty bands, spin-polarised): 1.7 min on 16 vCPUs (AMD EPYC).", "Together these used 88 vCPU-minutes."]}}